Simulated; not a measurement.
{"formula": "CaAgCrCl6", "space_group": "P-31c", "property": "magnetocrystalline anisotropy and orbital moments", "method": {"name": "r²SCAN with spin–orbit coupling, in the projected form, by second variation", "program": "dft", "known_error": "On insulators with first-row d³ or high-spin d⁵ ions in our tests, it missed the measured anisotropy by up to 0.35 meV per magnetic atom. On eight of those in the DFT code, second variation missed by up to 0.13 meV, which was half of that crystal's measured value, and gave the wrong sign for one with a tiny anisotropy. r²SCAN has no unique form for spins that can tilt. On 60 random magnets with small cells, in the DFT code but with older PAW data and coarser k-meshes, the spin–orbit part in its multicollinear form, which we trust less, differed from the projected form's by a median of 21%, and had the other sign for 6. In the projected form, second variation came within 10% of self-consistent runs for 56 of the 58 of those that had both."}, "notes": ["The anisotropy is for 0 K, and includes the dipolar energy. We haven't tested the orbital moments against measurements.", "The remaining notes are on the crystal's structure and ground state.", "In our tests on five chlorides and bromides, the gap in r²SCAN with a U was up to 1.5 eV too narrow.", "r²SCAN+U can choose the wrong magnetic order, or give one to a crystal that really has none."], "caution": "Some of these results are doubtful; see the notes after them.", "structure": {"cell": {"a": 6.568, "c": 11.603}, "sites": [["Ag", "2b", 0, 0, 0], ["Ca", "2c", "1/3", "2/3", 0.25], ["Cr", "2d", "2/3", "1/3", 0.25], ["Cl", "12i", 0.0405, 0.3717, 0.6307]], "relaxed_in": "r²SCAN+U (U = 1 eV on Cr)", "starting_structure": "a calculated one from the Alexandria database"}, "values": {"anisotropy_constant_MJ_per_m3": 0.0018, "anisotropy_energy_meV_per_magnetic_atom": 0.0024, "easy_axis": "c", "direction_is_clear_of_the_known_error": false, "spin_magnetisation_T": 0.16, "orbital_moments_μB": {"spins along c": {"Cr": -0.019}, "spins along [1 −1 0]": {"Cr": -0.018}}}, "ground_state": {"method": "r²SCAN+U", "program": "dft", "energy_above_hull_meV_per_atom": 26, "magnetic_order": "ferromagnetic"}, "notes_on_the_results": {"notes": ["Spin–orbit coupling is added to the collinear state by second variation. In r²SCAN the spin moments within atomic spheres are Cr 2.72 μB. This calculation leaves out the U, so its moments and gap differ from the ground state's. Without spin–orbit coupling, and on a rough k-mesh, the gap is about 2.2 eV.", "The easy axis comes out as c. Spins at right angles to it, along [1 −1 0], cost 0.0024 meV per magnetic atom more, so K = 0.0018 MJ/m³. K is less than semilocal functionals usually miss by in an insulator, so which direction is easier isn't settled.", "In meV per magnetic atom, the energy along [1 −1 0] less that along c is made of +0.0030 from spin–orbit coupling in second variation and −0.0007 from the dipolar fields between the atoms (without a sample's shape). Half the change in each element's spin–orbit energy is Ag −0.0001, Ca +0.0002, Cr +0.0027, Cl +0.0002. That splits what two elements cause together equally between them, and would add up to the first part if second order were exact.", "Orbital moments are means over a site's atoms, projected on orthogonalised (Löwdin) atomic orbitals, in second variation, and positive where parallel to the atom's spin.", "The anisotropy field 2|K|/M would be 0.0273 T and the hardness 0.29, but no field, magnetic hardness or energy product is given as a value, since K's sign isn't settled.", "The dipolar part is summed over the spin density of the run without spin–orbit coupling. It leaves out each atom's field on itself, taking an atom to be all the points that lie nearest to it. With touching spheres as the atoms, it would be −0.0009 meV per magnetic atom, in place of −0.0007.", "In its projected form, r²SCAN sees the spin density only along the direction that is being tested, so a tilt of the spins away from that direction has no exchange field.", "The finest k-mesh has 256 points, with a smearing of 0.05 eV. The directions are compared by their free energies at that smearing. The PAW data and the cutoff, of 528 eV, are the defaults of the DFT code."]}, "run_times": {"this_property": ["r²SCAN single point (18 atoms, 32 k-points, spin-polarised): 27 s on 4 vCPUs (Intel Xeon).", "NumPy and SciPy, dipolar sum over the spin density: 31 s on 4 vCPUs (Intel Xeon).", "r²SCAN single point with force-theorem magnetic anisotropy, continued from the converged state, 2 runs (18 atoms, 32 k-points, spin-polarised): 63 s and 2.7 min (256-point k-mesh for the non-self-consistent bands) on 4 vCPUs (Intel Xeon).", "Together these used 19 vCPU-minutes."]}}